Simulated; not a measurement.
{"formula": "AcBiO4", "space_group": "P2_1/c", "property": "electric field gradients and quadrupole couplings", "method": {"name": "r²SCAN", "program": "our DFT code", "known_error": "In our tests on 74 crystals, 83 quadrupole couplings of various elements lay typically 10% from the measured ones, and within 25% four times in five, though small ones can be far off."}, "notes": ["The gradients are for atoms at rest. Vzz is the tensor's principal value of largest size. A coupling is the size of eQVzz/h, for the isotope's tabulated quadrupole moment Q (Stone, IAEA, INDC(NDS)-0833, 2021, and for Bi arXiv:2503.19488). A site's number counts its element's sites in the structure's order. The gradients are calculated with harder PAW data than usual, which can change the gradients at elements other than Bi by about a tenth.", "Spin–orbit coupling is left out, which can move the gradients at and beside Bi. In our tests it moved some heavy elements' by next to nothing, and Bi's in Bi₂Se₃ by over half.", "The remaining notes are on the crystal's structure and ground state.", "The gap in r²SCAN is typically 20 to 30% too narrow, by our tests."], "structure": {"cell": {"a": 8.007, "b": 5.859, "c": 8.22, "beta": 101.17}, "sites": [["Bi", "4e", 0.1662, 0.2327, 0.3026], ["Ac", "4e", 0.3461, 0.7337, 0.0966], ["O", "4e", 0.0647, 0.5963, 0.7092], ["O", "4e", 0.1737, 0.15, 0.5563], ["O", "4e", 0.34, 0.0066, 0.8635], ["O", "4e", 0.3812, 0.018, 0.3321]], "relaxed_in": "r²SCAN", "starting_structure": "a guess, made by putting other elements into another crystal's structure, and relaxing or resizing it with learned potentials"}, "values": {"sites": {"Bi": {"Vzz_1e21_V_per_m2": 14.6, "asymmetry": 0.53, "Vzz_axis": "along c", "isotope": "209Bi", "quadrupole_coupling_size_MHz": 149, "highest_NQR_line_MHz": 24.2}, "Ac": {"Vzz_1e21_V_per_m2": 32.5, "asymmetry": 0.23}, "O1": {"Vzz_1e21_V_per_m2": 12.6, "asymmetry": 0.73, "isotope": "17O", "quadrupole_coupling_size_MHz": 7.79, "highest_NQR_line_MHz": 2.15}, "O2": {"Vzz_1e21_V_per_m2": 12.7, "asymmetry": 0.47, "isotope": "17O", "quadrupole_coupling_size_MHz": 7.85, "highest_NQR_line_MHz": 2.27}, "O3": {"Vzz_1e21_V_per_m2": 10.6, "asymmetry": 0.1, "isotope": "17O", "quadrupole_coupling_size_MHz": 6.57, "highest_NQR_line_MHz": 1.97}, "O4": {"Vzz_1e21_V_per_m2": 10.1, "asymmetry": 0.14, "isotope": "17O", "quadrupole_coupling_size_MHz": 6.26, "highest_NQR_line_MHz": 1.87}}}, "ground_state": {"method": "r²SCAN", "program": "our DFT code", "energy_above_hull_meV_per_atom": 0, "magnetic_order": "none"}, "notes_on_the_results": {"notes": ["By Löwdin's projections, Bi's p orbital along the axis of Vzz holds 0.55 electrons, and the two across it 0.55 each on average. These counts move charge from anions to cations, so they compare only between sites with like neighbours, and to about 0.03 electron. In our tests an imbalance of under 0.2 electron followed the gradient poorly.", "The remaining notes are on the crystal's structure and ground state.", "An estimate puts this formula's other structure higher. It rests on a stored DFT result in VASP's r²SCAN, shifted by a fit to the scale of our DFT code's r²SCAN. Only the shift depends on a structure that a learned potential relaxed."]}, "run_times": {"this_property": ["Our DFT code, r²SCAN single point with electric field gradients (24 atoms, 120 k-points, 800 eV cutoff): 47 s on 16 vCPUs (Intel Xeon).", "Our DFT code, r²SCAN single point (24 atoms, 120 k-points): 39 s on 16 vCPUs (Intel Xeon).", "Together these used 23 vCPU-minutes."]}}